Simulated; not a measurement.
{"formula": "Cs2CaCdBr6", "space_group": "P-3m1", "property": "effective masses", "method": {"name": "r²SCAN+rVV10 without spin–orbit coupling or phonons, as the bare bands' conductivity masses, averaged over each edge's carriers at 300 K", "program": "The DFT code and BoltzTraP2 26.3.1", "known_error": "In our tests against HSE06 with spin–orbit coupling, r²SCAN's mean masses were 8% off for the electrons of 12 semiconductors and 13% off for the holes of nine, which were mostly too light."}, "notes": ["A carrier's mass is the harmonic mean over directions.", "The distance to the next band is the least at one k-point, among the states within 0.1 eV of the edge.", "Spin–orbit coupling splits a degenerate valence top, and can make the holes' density-of-states mass lighter.", "The remaining notes are on the crystal's structure and ground state.", "The gap of a halide in r²SCAN+rVV10 is typically 25 to 35% too narrow, by our tests."], "structure": {"cell": {"a": 7.689, "c": 6.783}, "sites": [["Cs", "2d", "1/3", "2/3", 0.2634], ["Ca", "1a", 0, 0, 0], ["Cd", "1b", 0, 0, 0.5], ["Br", "6i", 0.169, 0.831, 0.7413]], "relaxed_in": "r²SCAN+rVV10", "starting_structure": "a calculated one from the Alexandria database"}, "values": {"electron_mass_mₑ": 0.5, "electron_masses_by_direction_mₑ": {"in the ab plane": 0.41, "along c": 0.87}, "electron_density_of_states_mass_mₑ": 0.5, "effective_density_of_conduction_states_at_300_K_per_cm3": 9e+18, "conduction_bottom_at": "Γ", "distance_to_the_next_conduction_band_eV": 1.61, "hole_mass_mₑ": 2.3, "hole_masses_by_direction_mₑ": {"in the ab plane": 1.6, "along c": 33}, "hole_density_of_states_mass_mₑ": 11, "effective_density_of_valence_states_at_300_K_per_cm3": 9.1e+20, "valence_top_at": "A", "distance_to_the_next_valence_band_eV": 0.0}, "ground_state": {"method": "r²SCAN+rVV10", "program": "dft", "energy_above_hull_meV_per_atom": 9, "magnetic_order": "none"}, "notes_on_the_results": {"notes": ["Two bands meet at the valence top, to within 5 meV."]}, "run_times": {"this_property": ["r²SCAN+rVV10 single point with band energies (10 atoms, 36 k-points, bands at 27 k-points): 7 s on 4 vCPUs (AMD EPYC).", "r²SCAN+rVV10 single point with band energies, 5 runs (10 atoms, 36 k-points): from 10 s (bands at 251 k-points) to 25 s (bands at 320 k-points) on 16 vCPUs, summing to 72 s.", "BoltzTraP2, band interpolation and Boltzmann transport (10 atoms, 9 bands, 453 irreducible k-points): 13 s on 4 vCPUs (AMD EPYC).", "Together these used 21 vCPU-minutes."]}}